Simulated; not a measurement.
{"material": "amorphous Hf₀.₉Al₀.₁O₁.₆₇N₀.₁₉ on GaN", "family": "amorphous insulators on GaN and silicon carbide", "design": {"channel": "GaN", "host": "Hf", "guest": "Al", "share": 0.1, "nitrogen": 0.1}, "what": "one periodic stack of partly crystallised Hf₀.₉Al₀.₁O₁.₆₇N₀.₁₉ and GaN(0001), with two interfaces", "formula": "Al4Ga120Hf34H18N128O71", "method": "Quenched from the melt with the learned potential PET-MAD, and partly relaxed in r²SCAN with the channel's inner planes held. The barriers use this stack's line-up, HSE06 edges for the channel, and dielectric-dependent PBE0 edges for the vibrating glass. The channel is two mirrored halves, whose backs are capped with hydrogen and face each other across a gap.", "check_against_measurements": {"summary": "Barriers for holes were compared with 18 photoemission values from three groups, mostly of simple oxides on GaN. A change of insulator within one group's values was 0.63 eV off, against 1.03 eV for predicting no change, but among the metal oxides alone it was hardly better than predicting no change. Barriers for electrons failed the same check (1.6 eV off, no better than no change), and oxynitrides, the interface's own dipole and the other properties are unchecked.", "properties": {"barrier for holes": {"bar": "missed, with an error in a change of 0.63 eV, where 0.5 was allowed and predicting no change gives 1.03", "least_change_taken_as_resolved": "0.65 eV"}}, "failed": {"barrier for electrons": "an error in a change of 1.63 eV, against a bar of 0.50 and 1.60 for predicting no change"}}, "known_limit": "Against 12 measured cases on GaN and SiC, ten of this method's conduction edges were within about 0.8 eV, as often high as low. MgO's was about 3 eV too low, and that of an oxide of Al and Ti 1.5 eV too high. So a change in the barrier for electrons between insulators was no better than predicting none.", "caveats": ["By our own rule, a cell is partly crystallised if its cations' strongest Bragg peak is over half a perfect crystal's. Glassy ones have 0.15 to 0.4 of it, and some lie between.", "The hybrid's gaps of these glasses can miss those of real films by about 2 eV either way. Silica's is 9.9 eV against a measured 8.9 (Afanas'ev and Stesmans, 2000), and MgO's barriers on GaN are 2.3 eV for holes and 0.1 for electrons, against a measured 1.2 and 2.8 (Supardan and colleagues, 2019)."], "against_photoemission": "This very pair wasn't compared. In the check's HfO₂ on GaN, the barrier for holes is 0.31 eV above the median of 2 series of measurements (whose values span 1.3 eV). Nitrogen moves the valence edge, and this design may miss by another amount.", "quench_ps": 13.8, "partly_crystallised": true, "strongest_bragg_peak_of_the_cations": 0.546, "barriers_ev": {"electrons": 1.415, "holes": 0.946}, "r2scan_gap_at_one_k_point_ev": 2.152, "largest_force_left_ev_angstrom": 0.037, "structure_from_learned_potential": {"lattice_angstrom": [[9.567, 5.524, 0.0], [-9.567, 5.524, 0.0], [0.0, 0.0, 44.263]], "sites_fractional": [["Ga", 0.9991, 0.5025, 0.637], ["Ga", 0.1622, 0.8354, 0.6344], ["Ga", 0.9963, 0.0025, 0.6355], ["Ga", 0.1596, 0.3322, 0.6347], ["Ga", 0.3319, 0.6692, 0.6337], ["Ga", 0.3285, 0.1654, 0.6332], ["Ga", 0.4979, 0.5015, 0.6333], ["Ga", 0.6646, 0.8348, 0.6337], ["Ga", 0.4962, 0.0012, 0.6287], ["Ga", 0.6632, 0.33, 0.6326], ["Ga", 0.8277, 0.6645, 0.6367], ["Ga", 0.8287, 0.1674, 0.6315], ["N", 0.1651, 0.6704, 0.6199], ["N", 0.3257, 0.9996, 0.6183], ["N", 0.1628, 0.1681, 0.6198], ["N", 0.3294, 0.5, 0.6206], ["N", 0.4976, 0.8322, 0.6185], ["N", 0.4955, 0.3329, 0.6193], ["N", 0.6657, 0.666, 0.6195], ["N", 0.8317, 0.9988, 0.6189], ["N", 0.6628, 0.1672, 0.6166], ["N", 0.8313, 0.5006, 0.621], ["N", 0.994, 0.8327, 0.6215], ["N", 0.9978, 0.3377, 0.6192], ["Ga", 0.1661, 0.6669, 0.5758], ["Ga", 0.3313, 0.9997, 0.5745], ["Ga", 0.1657, 0.1668, 0.5756], ["Ga", 0.3326, 0.4997, 0.5756], ["Ga", 0.4999, 0.8322, 0.5746], ["Ga", 0.4994, 0.3331, 0.5752], ["Ga", 0.6674, 0.6665, 0.5755], ["Ga", 0.8334, 0.9994, 0.5752], ["Ga", 0.6669, 0.1674, 0.5737], ["Ga", 0.834, 0.5007, 0.5762], ["Ga", 0.9988, 0.8331, 0.5762], ["Ga", 0.0002, 0.3347, 0.5754], ["N", 0.0, 0.5, 0.5607], ["N", 0.1667, 0.8333, 0.5607], ["N", 0.0, 0.0, 0.5607], ["N", 0.1667, 0.3333, 0.5607], ["N", 0.3333, 0.6667, 0.5607], ["N", 0.3333, 0.1667, 0.5607], ["N", 0.5, 0.5, 0.5607], ["N", 0.6667, 0.8333, 0.5607], ["N", 0.5, 0.0, 0.5607], ["N", 0.6667, 0.3333, 0.5607], ["N", 0.8333, 0.6667, 0.5607], ["N", 0.8333, 0.1667, 0.5607], ["Ga", 0.0, 0.5, 0.5165], ["Ga", 0.1667, 0.8333, 0.5165], ["Ga", 0.0, 0.0, 0.5165], ["Ga", 0.1667, 0.3333, 0.5165], ["Ga", 0.3333, 0.6667, 0.5165], ["Ga", 0.3333, 0.1667, 0.5165], ["Ga", 0.5, 0.5, 0.5165], ["Ga", 0.6667, 0.8333, 0.5165], ["Ga", 0.5, 0.0, 0.5165], ["Ga", 0.6667, 0.3333, 0.5165], ["Ga", 0.8333, 0.6667, 0.5165], ["Ga", 0.8333, 0.1667, 0.5165], ["N", 0.1667, 0.6667, 0.5021], ["N", 0.3333, 1.0, 0.5021], ["N", 0.1667, 0.1667, 0.5021], ["N", 0.3333, 0.5, 0.5021], ["N", 0.5, 0.8333, 0.5021], ["N", 0.5, 0.3333, 0.5021], ["N", 0.6667, 0.6667, 0.5021], ["N", 0.8333, 1.0, 0.5021], ["N", 0.6667, 0.1667, 0.5021], ["N", 0.8333, 0.5, 0.5021], ["N", 0.0, 0.8333, 0.5021], ["N", 1.0, 0.3333, 0.5021], ["Ga", 0.1667, 0.6667, 0.4579], ["Ga", 0.3333, 1.0, 0.4579], ["Ga", 0.1667, 0.1667, 0.4579], ["Ga", 0.3333, 0.5, 0.4579], ["Ga", 0.5, 0.8333, 0.4579], ["Ga", 0.5, 0.3333, 0.4579], ["Ga", 0.6667, 0.6667, 0.4579], ["Ga", 0.8333, 1.0, 0.4579], ["Ga", 0.6667, 0.1667, 0.4579], ["Ga", 0.8333, 0.5, 0.4579], ["Ga", 0.0, 0.8333, 0.4579], ["Ga", 1.0, 0.3333, 0.4579], ["N", 0.0, 0.5, 0.4434], ["N", 0.1667, 0.8333, 0.4434], ["N", 0.0, 0.0, 0.4434], ["N", 0.1667, 0.3333, 0.4434], ["N", 0.3333, 0.6667, 0.4434], ["N", 0.3333, 0.1667, 0.4434], ["N", 0.5, 0.5, 0.4434], ["N", 0.6667, 0.8333, 0.4434], ["N", 0.5, 0.0, 0.4434], ["N", 0.6667, 0.3333, 0.4434], ["N", 0.8333, 0.6667, 0.4434], ["N", 0.8333, 0.1667, 0.4434], ["Ga", 0.0, 0.5, 0.3992], ["Ga", 0.1667, 0.8333, 0.3992], ["Ga", 0.0, 0.0, 0.3992], ["Ga", 0.1667, 0.3333, 0.3992], ["Ga", 0.3333, 0.6667, 0.3992], ["Ga", 0.3333, 0.1667, 0.3992], ["Ga", 0.5, 0.5, 0.3992], ["Ga", 0.6667, 0.8333, 0.3992], ["Ga", 0.5, 0.0, 0.3992], ["Ga", 0.6667, 0.3333, 0.3992], ["Ga", 0.8333, 0.6667, 0.3992], ["Ga", 0.8333, 0.1667, 0.3992], ["N", 0.1667, 0.6667, 0.3847], ["N", 0.3333, 1.0, 0.3847], ["N", 0.1667, 0.1667, 0.3847], ["N", 0.3333, 0.5, 0.3847], ["N", 0.5, 0.8333, 0.3847], ["N", 0.5, 0.3333, 0.3847], ["N", 0.6667, 0.6667, 0.3847], ["N", 0.8333, 1.0, 0.3847], ["N", 0.6667, 0.1667, 0.3847], ["N", 0.8333, 0.5, 0.3847], ["N", 0.0, 0.8333, 0.3847], ["N", 1.0, 0.3333, 0.3847], ["H", 0.3333, 1.0, 0.3617], ["H", 0.1667, 0.1667, 0.3617], ["H", 0.3333, 0.5, 0.3617], ["H", 0.5, 0.8333, 0.3617], ["H", 0.6667, 0.6667, 0.3617], ["H", 0.6667, 0.1667, 0.3617], ["H", 0.8333, 0.5, 0.3617], ["H", 0.0, 0.8333, 0.3617], ["H", 1.0, 0.3333, 0.3617], ["Ga", 0.0003, 0.4918, 0.0036], ["Ga", 0.1686, 0.8296, 0.9999], ["Ga", 0.0059, 0.9959, 0.0006], ["Ga", 0.1682, 0.3256, 0.0008], ["Ga", 0.3303, 0.6548, 0.9998], ["Ga", 0.3352, 0.162, 0.0023], ["Ga", 0.5031, 0.4969, 0.9972], ["Ga", 0.6732, 0.8293, 0.9987], ["Ga", 0.5057, 0.9949, 0.0007], ["Ga", 0.6676, 0.3274, 0.9991], ["Ga", 0.8344, 0.6613, 0.9998], ["Ga", 0.8381, 0.1628, 0.9998], ["N", 0.1679, 0.6636, 0.0147], ["N", 0.3373, 0.9944, 0.0145], ["N", 0.1679, 0.16, 0.0161], ["N", 0.3374, 0.4956, 0.0148], ["N", 0.502, 0.8246, 0.0128], ["N", 0.5036, 0.3308, 0.0141], ["N", 0.6685, 0.6623, 0.0138], ["N", 0.8367, 0.9944, 0.0144], ["N", 0.6699, 0.1624, 0.0141], ["N", 0.8325, 0.4946, 0.0146], ["N", 0.0017, 0.8268, 0.014], ["N", 0.0018, 0.3262, 0.0159], ["Ga", 0.1674, 0.667, 0.0589], ["Ga", 0.334, 0.9994, 0.0588], ["Ga", 0.1665, 0.166, 0.0593], ["Ga", 0.3343, 0.4995, 0.0584], ["Ga", 0.5005, 0.8316, 0.058], ["Ga", 0.5012, 0.3343, 0.0582], ["Ga", 0.6663, 0.6658, 0.058], ["Ga", 0.8336, 0.999, 0.0584], ["Ga", 0.6675, 0.1667, 0.0584], ["Ga", 0.8326, 0.4993, 0.0588], ["Ga", 0.0001, 0.8324, 0.0585], ["Ga", 0.0002, 0.3316, 0.0593], ["N", 0.0, 0.5, 0.0731], ["N", 0.1667, 0.8333, 0.0731], ["N", 0.0, 0.0, 0.0731], ["N", 0.1667, 0.3333, 0.0731], ["N", 0.3333, 0.6667, 0.0731], ["N", 0.3333, 0.1667, 0.0731], ["N", 0.5, 0.5, 0.0731], ["N", 0.6667, 0.8333, 0.0731], ["N", 0.5, 0.0, 0.0731], ["N", 0.6667, 0.3333, 0.0731], ["N", 0.8333, 0.6667, 0.0731], ["N", 0.8333, 0.1667, 0.0731], ["Ga", 0.0, 0.5, 0.1174], ["Ga", 0.1667, 0.8333, 0.1174], ["Ga", 0.0, 0.0, 0.1174], ["Ga", 0.1667, 0.3333, 0.1174], ["Ga", 0.3333, 0.6667, 0.1174], ["Ga", 0.3333, 0.1667, 0.1174], ["Ga", 0.5, 0.5, 0.1174], ["Ga", 0.6667, 0.8333, 0.1174], ["Ga", 0.5, 0.0, 0.1174], ["Ga", 0.6667, 0.3333, 0.1174], ["Ga", 0.8333, 0.6667, 0.1174], ["Ga", 0.8333, 0.1667, 0.1174], ["N", 0.1667, 0.6667, 0.1318], ["N", 0.3333, 1.0, 0.1318], ["N", 0.1667, 0.1667, 0.1318], ["N", 0.3333, 0.5, 0.1318], ["N", 0.5, 0.8333, 0.1318], ["N", 0.5, 0.3333, 0.1318], ["N", 0.6667, 0.6667, 0.1318], ["N", 0.8333, 1.0, 0.1318], ["N", 0.6667, 0.1667, 0.1318], ["N", 0.8333, 0.5, 0.1318], ["N", 0.0, 0.8333, 0.1318], ["N", 1.0, 0.3333, 0.1318], ["Ga", 0.1667, 0.6667, 0.176], ["Ga", 0.3333, 1.0, 0.176], ["Ga", 0.1667, 0.1667, 0.176], ["Ga", 0.3333, 0.5, 0.176], ["Ga", 0.5, 0.8333, 0.176], ["Ga", 0.5, 0.3333, 0.176], ["Ga", 0.6667, 0.6667, 0.176], ["Ga", 0.8333, 1.0, 0.176], ["Ga", 0.6667, 0.1667, 0.176], ["Ga", 0.8333, 0.5, 0.176], ["Ga", 0.0, 0.8333, 0.176], ["Ga", 1.0, 0.3333, 0.176], ["N", 0.0, 0.5, 0.1905], ["N", 0.1667, 0.8333, 0.1905], ["N", 0.0, 0.0, 0.1905], ["N", 0.1667, 0.3333, 0.1905], ["N", 0.3333, 0.6667, 0.1905], ["N", 0.3333, 0.1667, 0.1905], ["N", 0.5, 0.5, 0.1905], ["N", 0.6667, 0.8333, 0.1905], ["N", 0.5, 0.0, 0.1905], ["N", 0.6667, 0.3333, 0.1905], ["N", 0.8333, 0.6667, 0.1905], ["N", 0.8333, 0.1667, 0.1905], ["Ga", 0.0, 0.5, 0.2347], ["Ga", 0.1667, 0.8333, 0.2347], ["Ga", 0.0, 0.0, 0.2347], ["Ga", 0.1667, 0.3333, 0.2347], ["Ga", 0.3333, 0.6667, 0.2347], ["Ga", 0.3333, 0.1667, 0.2347], ["Ga", 0.5, 0.5, 0.2347], ["Ga", 0.6667, 0.8333, 0.2347], ["Ga", 0.5, 0.0, 0.2347], ["Ga", 0.6667, 0.3333, 0.2347], ["Ga", 0.8333, 0.6667, 0.2347], ["Ga", 0.8333, 0.1667, 0.2347], ["N", 0.1667, 0.6667, 0.2492], ["N", 0.3333, 1.0, 0.2492], ["N", 0.1667, 0.1667, 0.2492], ["N", 0.3333, 0.5, 0.2492], ["N", 0.5, 0.8333, 0.2492], ["N", 0.5, 0.3333, 0.2492], ["N", 0.6667, 0.6667, 0.2492], ["N", 0.8333, 1.0, 0.2492], ["N", 0.6667, 0.1667, 0.2492], ["N", 0.8333, 0.5, 0.2492], ["N", 0.0, 0.8333, 0.2492], ["N", 1.0, 0.3333, 0.2492], ["H", 0.3333, 1.0, 0.2722], ["H", 0.1667, 0.1667, 0.2722], ["H", 0.3333, 0.5, 0.2722], ["H", 0.5, 0.8333, 0.2722], ["H", 0.6667, 0.6667, 0.2722], ["H", 0.6667, 0.1667, 0.2722], ["H", 0.8333, 0.5, 0.2722], ["H", 0.0, 0.8333, 0.2722], ["H", 1.0, 0.3333, 0.2722], ["O", 0.1369, 0.3331, 0.6771], ["O", 0.8473, 0.4813, 0.7363], ["O", 0.0003, 0.5746, 0.8419], ["Hf", 0.9275, 0.866, 0.7667], ["O", 0.806, 0.8463, 0.8991], ["Hf", 0.3806, 0.5882, 0.872], ["O", 0.9929, 0.4718, 0.9619], ["O", 0.2772, 0.4511, 0.9048], ["Hf", 0.198, 0.0218, 0.9288], ["O", 0.9005, 0.4399, 0.7945], ["O", 0.514, 0.9823, 0.9581], ["O", 0.7144, 0.8305, 0.9562], ["Hf", 0.8702, 0.0097, 0.9348], ["O", 0.8446, 0.1409, 0.9589], ["Hf", 0.9452, 0.1584, 0.702], ["O", 0.5793, 0.2271, 0.7267], ["Hf", 0.9693, 0.9027, 0.8691], ["O", 0.2917, 0.8608, 0.8373], ["Hf", 0.8819, 0.092, 0.8082], ["O", 0.9114, 0.759, 0.8373], ["Hf", 0.6479, 0.6792, 0.704], ["N", 0.7057, 0.052, 0.9012], ["O", 0.0223, 0.285, 0.9014], ["O", 0.6309, 0.2937, 0.6737], ["O", 0.0589, 0.0998, 0.7338], ["O", 0.1901, 0.8529, 0.957], ["O", 0.3554, 0.4007, 0.8546], ["Hf", 0.8362, 0.5659, 0.8202], ["O", 0.0003, 0.3454, 0.7244], ["O", 0.021, 0.9907, 0.9581], ["O", 0.7388, 0.5412, 0.9031], ["O", 0.52, 0.5459, 0.7909], ["O", 0.303, 0.973, 0.7331], ["Hf", 0.1477, 0.7016, 0.8723], ["Hf", 0.4369, 0.1688, 0.7593], ["Hf", 0.6623, 0.8869, 0.8738], ["O", 0.0211, 0.8334, 0.7292], ["O", 0.5096, 0.9309, 0.7227], ["O", 0.4416, 0.1884, 0.8359], ["Hf", 0.179, 0.253, 0.8815], ["O", 0.1945, 0.6148, 0.7849], ["Hf", 0.2636, 0.8133, 0.7688], ["O", 0.7968, 0.3328, 0.9064], ["O", 0.0446, 0.5788, 0.9083], ["O", 0.6085, 0.4935, 0.728], ["Hf", 0.6381, 0.8978, 0.7521], ["Hf", 0.335, 0.8444, 0.6977], ["O", 0.5154, 0.6933, 0.7355], ["Hf", 0.0804, 0.4578, 0.8144], ["O", 0.7484, 0.3168, 0.8507], ["Hf", 0.6432, 0.1189, 0.6982], ["O", 0.6868, 0.32, 0.957], ["N", 0.6092, 0.3363, 0.7849], ["Hf", 0.1778, 0.258, 0.7657], ["Al", 0.7096, 0.4883, 0.758], ["O", 0.6497, 0.8061, 0.6741], ["N", 0.1868, 0.3344, 0.9593], ["Hf", 0.1417, 0.4554, 0.9356], ["Hf", 0.3436, 0.8331, 0.9365], ["O", 0.0328, 0.0597, 0.791], ["Hf", 0.1683, 0.499, 0.7021], ["Hf", 0.855, 0.303, 0.7569], ["O", 0.3273, 0.169, 0.9608], ["Hf", 0.4581, 0.3833, 0.8175], ["O", 0.3228, 0.1644, 0.6758], ["Hf", 0.1631, 0.0262, 0.7067], ["N", 0.7745, 0.1058, 0.7326], ["O", 0.1918, 0.6924, 0.7282], ["O", 0.1473, 0.0781, 0.8504], ["O", 0.2513, 0.4129, 0.8002], ["O", 0.6002, 0.0162, 0.8395], ["O", 0.0048, 0.2778, 0.7804], ["O", 0.7814, 0.8323, 0.7336], ["O", 0.2966, 0.2279, 0.9103], ["O", 0.8217, 0.6505, 0.779], ["Al", 0.6702, 0.3933, 0.8776], ["O", 0.4774, 0.994, 0.6701], ["O", 0.1019, 0.8515, 0.8906], ["O", 0.2093, 0.5622, 0.8508], ["O", 0.2621, 0.4465, 0.7405], ["O", 0.3706, 0.0087, 0.9157], ["O", 0.5015, 0.7553, 0.8444], ["O", 0.74, 0.1489, 0.7906], ["O", 0.1364, 0.8781, 0.788], ["O", 0.8431, 0.9875, 0.8496], ["O", 0.1689, 0.8588, 0.6782], ["O", 0.3104, 0.2077, 0.7902], ["Hf", 0.8496, 0.2297, 0.8776], ["O", 0.4184, 0.0288, 0.7908], ["Hf", 0.9656, 0.6409, 0.7063], ["Hf", 0.3829, 0.5933, 0.7729], ["N", 0.807, 0.1518, 0.6725], ["O", 0.827, 0.6417, 0.9572], ["O", 0.7692, 0.9064, 0.7867], ["O", 0.0441, 0.0602, 0.9037], ["N", 0.0262, 0.5384, 0.6789], ["Hf", 0.4959, 0.329, 0.6976], ["Al", 0.4548, 0.8638, 0.8232], ["Al", 0.3432, 0.3319, 0.9446], ["O", 0.2938, 0.6457, 0.9574], ["O", 0.553, 0.6946, 0.8984], ["O", 0.3246, 0.6736, 0.6769], ["O", 0.0152, 0.0292, 0.6777], ["N", 0.5067, 0.4932, 0.954], ["N", 0.4533, 0.812, 0.7827], ["Hf", 0.8638, 0.5017, 0.9341], ["O", 0.8218, 0.6594, 0.6806], ["O", 0.9783, 0.2648, 0.84], ["Hf", 0.6162, 0.1922, 0.8185], ["O", 0.5083, 0.4961, 0.6757], ["Hf", 0.2572, 0.021, 0.8219], ["Hf", 0.5993, 0.1583, 0.9253], ["Hf", 0.6638, 0.6475, 0.9305], ["O", 0.543, 0.2511, 0.8966], ["O", 0.326, 0.7383, 0.8957], ["O", 0.6479, 0.4766, 0.8433], ["O", 0.3276, 0.2273, 0.7311]]}, "structure_after_r2scan": {"lattice_angstrom": [[9.567, 5.524, 0.0], [-9.567, 5.524, 0.0], [0.0, 0.0, 44.263]], "sites_fractional": [["Ga", 0.0002, 0.5047, 0.6372], ["Ga", 0.1637, 0.8374, 0.6345], ["Ga", 0.9977, 0.0046, 0.6355], ["Ga", 0.1608, 0.3342, 0.6347], ["Ga", 0.3328, 0.6709, 0.6337], ["Ga", 0.3298, 0.1674, 0.6332], ["Ga", 0.4991, 0.5035, 0.6332], ["Ga", 0.6656, 0.8363, 0.6335], ["Ga", 0.4972, 0.0027, 0.6287], ["Ga", 0.6641, 0.3318, 0.6324], ["Ga", 0.8287, 0.6665, 0.6365], ["Ga", 0.8301, 0.1689, 0.6317], ["N", 0.1665, 0.6724, 0.6199], ["N", 0.3269, 0.0014, 0.6183], ["N", 0.1641, 0.1699, 0.6198], ["N", 0.3303, 0.5018, 0.6206], ["N", 0.4985, 0.8339, 0.6185], ["N", 0.4967, 0.3349, 0.6192], ["N", 0.6667, 0.6678, 0.6195], ["N", 0.8331, 0.0006, 0.6189], ["N", 0.6637, 0.1687, 0.6168], ["N", 0.8322, 0.5024, 0.6209], ["N", 0.9954, 0.8347, 0.6215], ["N", 0.9991, 0.3395, 0.6193], ["Ga", 0.1663, 0.6673, 0.5758], ["Ga", 0.3313, 0.9999, 0.5746], ["Ga", 0.1659, 0.1672, 0.5756], ["Ga", 0.3326, 0.4999, 0.5757], ["Ga", 0.4999, 0.8324, 0.5747], ["Ga", 0.4995, 0.3334, 0.5752], ["Ga", 0.6675, 0.6668, 0.5755], ["Ga", 0.8337, 0.9998, 0.5753], ["Ga", 0.6671, 0.1676, 0.5738], ["Ga", 0.8341, 0.501, 0.5762], ["Ga", 0.9989, 0.8334, 0.5763], ["Ga", 0.0004, 0.3352, 0.5756], ["N", 0.0, 0.5, 0.5607], ["N", 0.1667, 0.8333, 0.5607], ["N", 0.0, 0.0, 0.5607], ["N", 0.1667, 0.3333, 0.5607], ["N", 0.3333, 0.6667, 0.5607], ["N", 0.3333, 0.1667, 0.5607], ["N", 0.5, 0.5, 0.5607], ["N", 0.6667, 0.8333, 0.5607], ["N", 0.5, 0.0, 0.5607], ["N", 0.6667, 0.3333, 0.5607], ["N", 0.8333, 0.6667, 0.5607], ["N", 0.8333, 0.1667, 0.5607], ["Ga", 0.0, 0.5, 0.5165], ["Ga", 0.1667, 0.8333, 0.5165], ["Ga", 0.0, 0.0, 0.5165], ["Ga", 0.1667, 0.3333, 0.5165], ["Ga", 0.3333, 0.6667, 0.5165], ["Ga", 0.3333, 0.1667, 0.5165], ["Ga", 0.5, 0.5, 0.5165], ["Ga", 0.6667, 0.8333, 0.5165], ["Ga", 0.5, 0.0, 0.5165], ["Ga", 0.6667, 0.3333, 0.5165], ["Ga", 0.8333, 0.6667, 0.5165], ["Ga", 0.8333, 0.1667, 0.5165], ["N", 0.1667, 0.6667, 0.5021], ["N", 0.3333, 1.0, 0.5021], ["N", 0.1667, 0.1667, 0.5021], ["N", 0.3333, 0.5, 0.5021], ["N", 0.5, 0.8333, 0.5021], ["N", 0.5, 0.3333, 0.5021], ["N", 0.6667, 0.6667, 0.5021], ["N", 0.8333, 1.0, 0.5021], ["N", 0.6667, 0.1667, 0.5021], ["N", 0.8333, 0.5, 0.5021], ["N", 0.0, 0.8333, 0.5021], ["N", 1.0, 0.3333, 0.5021], ["Ga", 0.1667, 0.6667, 0.4579], ["Ga", 0.3333, 1.0, 0.4579], ["Ga", 0.1667, 0.1667, 0.4579], ["Ga", 0.3333, 0.5, 0.4579], ["Ga", 0.5, 0.8333, 0.4579], ["Ga", 0.5, 0.3333, 0.4579], ["Ga", 0.6667, 0.6667, 0.4579], ["Ga", 0.8333, 1.0, 0.4579], ["Ga", 0.6667, 0.1667, 0.4579], ["Ga", 0.8333, 0.5, 0.4579], ["Ga", 0.0, 0.8333, 0.4579], ["Ga", 1.0, 0.3333, 0.4579], ["N", 0.0, 0.5, 0.4434], ["N", 0.1667, 0.8333, 0.4434], ["N", 0.0, 0.0, 0.4434], ["N", 0.1667, 0.3333, 0.4434], ["N", 0.3333, 0.6667, 0.4434], ["N", 0.3333, 0.1667, 0.4434], ["N", 0.5, 0.5, 0.4434], ["N", 0.6667, 0.8333, 0.4434], ["N", 0.5, 0.0, 0.4434], ["N", 0.6667, 0.3333, 0.4434], ["N", 0.8333, 0.6667, 0.4434], ["N", 0.8333, 0.1667, 0.4434], ["Ga", 0.0, 0.5, 0.3992], ["Ga", 0.1667, 0.8333, 0.3992], ["Ga", 0.0, 0.0, 0.3992], ["Ga", 0.1667, 0.3333, 0.3992], ["Ga", 0.3333, 0.6667, 0.3992], ["Ga", 0.3333, 0.1667, 0.3992], ["Ga", 0.5, 0.5, 0.3992], ["Ga", 0.6667, 0.8333, 0.3992], ["Ga", 0.5, 0.0, 0.3992], ["Ga", 0.6667, 0.3333, 0.3992], ["Ga", 0.8333, 0.6667, 0.3992], ["Ga", 0.8333, 0.1667, 0.3992], ["N", 0.1667, 0.6667, 0.3847], ["N", 0.3333, 1.0, 0.3847], ["N", 0.1667, 0.1667, 0.3847], ["N", 0.3333, 0.5, 0.3847], ["N", 0.5, 0.8333, 0.3847], ["N", 0.5, 0.3333, 0.3847], ["N", 0.6667, 0.6667, 0.3847], ["N", 0.8333, 1.0, 0.3847], ["N", 0.6667, 0.1667, 0.3847], ["N", 0.8333, 0.5, 0.3847], ["N", 0.0, 0.8333, 0.3847], ["N", 1.0, 0.3333, 0.3847], ["H", 0.3333, 1.0, 0.3617], ["H", 0.1667, 0.1667, 0.3617], ["H", 0.3333, 0.5, 0.3617], ["H", 0.5, 0.8333, 0.3617], ["H", 0.6667, 0.6667, 0.3617], ["H", 0.6667, 0.1667, 0.3617], ["H", 0.8333, 0.5, 0.3617], ["H", 0.0, 0.8333, 0.3617], ["H", 1.0, 0.3333, 0.3617], ["Ga", 1.0, 0.4951, 0.0032], ["Ga", 0.1685, 0.8331, 0.9998], ["Ga", 0.0057, 0.999, 0.0002], ["Ga", 0.1683, 0.3295, 0.0006], ["Ga", 0.3303, 0.6585, 0.9996], ["Ga", 0.3353, 0.1655, 0.0021], ["Ga", 0.5033, 0.5004, 0.9972], ["Ga", 0.6738, 0.8324, 0.9987], ["Ga", 0.506, 0.9981, 0.0007], ["Ga", 0.6674, 0.3303, 0.9994], ["Ga", 0.8345, 0.6641, 0.9995], ["Ga", 0.8382, 0.1655, 0.0001], ["N", 0.1677, 0.6667, 0.0146], ["N", 0.3375, 0.9977, 0.0144], ["N", 0.1678, 0.1631, 0.0159], ["N", 0.3375, 0.4992, 0.0148], ["N", 0.5024, 0.8275, 0.0128], ["N", 0.5035, 0.3338, 0.0142], ["N", 0.6692, 0.6653, 0.0137], ["N", 0.8371, 0.9971, 0.0145], ["N", 0.6701, 0.165, 0.0143], ["N", 0.8327, 0.4976, 0.0146], ["N", 0.0016, 0.8298, 0.0139], ["N", 0.002, 0.33, 0.0158], ["Ga", 0.1673, 0.6673, 0.0587], ["Ga", 0.3339, 0.9998, 0.0587], ["Ga", 0.1664, 0.1664, 0.0592], ["Ga", 0.3344, 0.5, 0.0583], ["Ga", 0.5005, 0.832, 0.0579], ["Ga", 0.5009, 0.3345, 0.0582], ["Ga", 0.6663, 0.6661, 0.058], ["Ga", 0.8338, 0.9994, 0.0584], ["Ga", 0.6674, 0.167, 0.0585], ["Ga", 0.8325, 0.4998, 0.0587], ["Ga", 1.0, 0.8328, 0.0584], ["Ga", 0.0004, 0.3323, 0.0592], ["N", 0.0, 0.5, 0.0731], ["N", 0.1667, 0.8333, 0.0731], ["N", 0.0, 0.0, 0.0731], ["N", 0.1667, 0.3333, 0.0731], ["N", 0.3333, 0.6667, 0.0731], ["N", 0.3333, 0.1667, 0.0731], ["N", 0.5, 0.5, 0.0731], ["N", 0.6667, 0.8333, 0.0731], ["N", 0.5, 0.0, 0.0731], ["N", 0.6667, 0.3333, 0.0731], ["N", 0.8333, 0.6667, 0.0731], ["N", 0.8333, 0.1667, 0.0731], ["Ga", 0.0, 0.5, 0.1174], ["Ga", 0.1667, 0.8333, 0.1174], ["Ga", 0.0, 0.0, 0.1174], ["Ga", 0.1667, 0.3333, 0.1174], ["Ga", 0.3333, 0.6667, 0.1174], ["Ga", 0.3333, 0.1667, 0.1174], ["Ga", 0.5, 0.5, 0.1174], ["Ga", 0.6667, 0.8333, 0.1174], ["Ga", 0.5, 0.0, 0.1174], ["Ga", 0.6667, 0.3333, 0.1174], ["Ga", 0.8333, 0.6667, 0.1174], ["Ga", 0.8333, 0.1667, 0.1174], ["N", 0.1667, 0.6667, 0.1318], ["N", 0.3333, 1.0, 0.1318], ["N", 0.1667, 0.1667, 0.1318], ["N", 0.3333, 0.5, 0.1318], ["N", 0.5, 0.8333, 0.1318], ["N", 0.5, 0.3333, 0.1318], ["N", 0.6667, 0.6667, 0.1318], ["N", 0.8333, 1.0, 0.1318], ["N", 0.6667, 0.1667, 0.1318], ["N", 0.8333, 0.5, 0.1318], ["N", 0.0, 0.8333, 0.1318], ["N", 1.0, 0.3333, 0.1318], ["Ga", 0.1667, 0.6667, 0.176], ["Ga", 0.3333, 1.0, 0.176], ["Ga", 0.1667, 0.1667, 0.176], ["Ga", 0.3333, 0.5, 0.176], ["Ga", 0.5, 0.8333, 0.176], ["Ga", 0.5, 0.3333, 0.176], ["Ga", 0.6667, 0.6667, 0.176], ["Ga", 0.8333, 1.0, 0.176], ["Ga", 0.6667, 0.1667, 0.176], ["Ga", 0.8333, 0.5, 0.176], ["Ga", 0.0, 0.8333, 0.176], ["Ga", 1.0, 0.3333, 0.176], ["N", 0.0, 0.5, 0.1905], ["N", 0.1667, 0.8333, 0.1905], ["N", 0.0, 0.0, 0.1905], ["N", 0.1667, 0.3333, 0.1905], ["N", 0.3333, 0.6667, 0.1905], ["N", 0.3333, 0.1667, 0.1905], ["N", 0.5, 0.5, 0.1905], ["N", 0.6667, 0.8333, 0.1905], ["N", 0.5, 0.0, 0.1905], ["N", 0.6667, 0.3333, 0.1905], ["N", 0.8333, 0.6667, 0.1905], ["N", 0.8333, 0.1667, 0.1905], ["Ga", 0.0, 0.5, 0.2347], ["Ga", 0.1667, 0.8333, 0.2347], ["Ga", 0.0, 0.0, 0.2347], ["Ga", 0.1667, 0.3333, 0.2347], ["Ga", 0.3333, 0.6667, 0.2347], ["Ga", 0.3333, 0.1667, 0.2347], ["Ga", 0.5, 0.5, 0.2347], ["Ga", 0.6667, 0.8333, 0.2347], ["Ga", 0.5, 0.0, 0.2347], ["Ga", 0.6667, 0.3333, 0.2347], ["Ga", 0.8333, 0.6667, 0.2347], ["Ga", 0.8333, 0.1667, 0.2347], ["N", 0.1667, 0.6667, 0.2492], ["N", 0.3333, 1.0, 0.2492], ["N", 0.1667, 0.1667, 0.2492], ["N", 0.3333, 0.5, 0.2492], ["N", 0.5, 0.8333, 0.2492], ["N", 0.5, 0.3333, 0.2492], ["N", 0.6667, 0.6667, 0.2492], ["N", 0.8333, 1.0, 0.2492], ["N", 0.6667, 0.1667, 0.2492], ["N", 0.8333, 0.5, 0.2492], ["N", 0.0, 0.8333, 0.2492], ["N", 1.0, 0.3333, 0.2492], ["H", 0.3333, 1.0, 0.2722], ["H", 0.1667, 0.1667, 0.2722], ["H", 0.3333, 0.5, 0.2722], ["H", 0.5, 0.8333, 0.2722], ["H", 0.6667, 0.6667, 0.2722], ["H", 0.6667, 0.1667, 0.2722], ["H", 0.8333, 0.5, 0.2722], ["H", 0.0, 0.8333, 0.2722], ["H", 1.0, 0.3333, 0.2722], ["O", 0.1402, 0.3385, 0.677], ["O", 0.8504, 0.4886, 0.7363], ["O", 0.001, 0.5905, 0.8405], ["Hf", 0.9336, 0.8814, 0.766], ["O", 0.8059, 0.8521, 0.8986], ["Hf", 0.3779, 0.5975, 0.8721], ["O", 0.9905, 0.4775, 0.9616], ["O", 0.2761, 0.46, 0.9049], ["Hf", 0.1955, 0.0285, 0.9285], ["O", 0.893, 0.4464, 0.7949], ["O", 0.5131, 0.9868, 0.9584], ["O", 0.7146, 0.8347, 0.9563], ["Hf", 0.8684, 0.0151, 0.9344], ["O", 0.8454, 0.1449, 0.9595], ["Hf", 0.9458, 0.1612, 0.7022], ["O", 0.5813, 0.2336, 0.7269], ["Hf", 0.9694, 0.9148, 0.8686], ["O", 0.2934, 0.8725, 0.8374], ["Hf", 0.8819, 0.1039, 0.8082], ["O", 0.9094, 0.7714, 0.8369], ["Hf", 0.6486, 0.6855, 0.7044], ["N", 0.7036, 0.0544, 0.9018], ["O", 0.0204, 0.2927, 0.9007], ["O", 0.6331, 0.2983, 0.6735], ["O", 0.0588, 0.0984, 0.7347], ["O", 0.1885, 0.859, 0.9571], ["O", 0.3542, 0.4112, 0.8547], ["Hf", 0.8328, 0.5787, 0.8197], ["O", 0.0023, 0.3496, 0.7242], ["O", 0.0197, 0.9955, 0.958], ["O", 0.7338, 0.5441, 0.9027], ["O", 0.5242, 0.5643, 0.7913], ["O", 0.3056, 0.9793, 0.733], ["Hf", 0.1466, 0.7114, 0.8719], ["Hf", 0.4377, 0.177, 0.7592], ["Hf", 0.6618, 0.8926, 0.8738], ["O", 0.0244, 0.8389, 0.7292], ["O", 0.5128, 0.9383, 0.7227], ["O", 0.4435, 0.2035, 0.8359], ["Hf", 0.1786, 0.2627, 0.8812], ["O", 0.1938, 0.622, 0.7851], ["Hf", 0.2634, 0.8222, 0.7688], ["O", 0.7974, 0.3303, 0.9086], ["O", 0.0391, 0.5872, 0.9074], ["O", 0.6128, 0.5016, 0.7277], ["Hf", 0.64, 0.9061, 0.7522], ["Hf", 0.3382, 0.8486, 0.6979], ["O", 0.5157, 0.7004, 0.7355], ["Hf", 0.0742, 0.4697, 0.8148], ["O", 0.7455, 0.3303, 0.8518], ["Hf", 0.6442, 0.1249, 0.698], ["O", 0.6818, 0.324, 0.9576], ["N", 0.6051, 0.3476, 0.7847], ["Hf", 0.1773, 0.2659, 0.7658], ["Al", 0.7131, 0.4975, 0.7579], ["O", 0.6519, 0.8111, 0.674], ["N", 0.1855, 0.3403, 0.9591], ["Hf", 0.1386, 0.4599, 0.9354], ["Hf", 0.3423, 0.8402, 0.9365], ["O", 0.0341, 0.0739, 0.7915], ["Hf", 0.1701, 0.5032, 0.7021], ["Hf", 0.8573, 0.3112, 0.7564], ["O", 0.3265, 0.1753, 0.9607], ["Hf", 0.4509, 0.3949, 0.8161], ["O", 0.3268, 0.169, 0.6756], ["Hf", 0.1663, 0.0313, 0.7066], ["N", 0.7772, 0.1134, 0.7327], ["O", 0.196, 0.698, 0.7283], ["O", 0.1479, 0.0913, 0.8502], ["O", 0.2594, 0.4185, 0.7999], ["O", 0.6026, 0.0308, 0.8395], ["O", 0.0075, 0.2917, 0.7807], ["O", 0.7836, 0.8411, 0.7332], ["O", 0.2951, 0.235, 0.9101], ["O", 0.8253, 0.6616, 0.7782], ["Al", 0.6566, 0.4022, 0.876], ["O", 0.4793, 0.9976, 0.67], ["O", 0.1035, 0.864, 0.8899], ["O", 0.2057, 0.5705, 0.8508], ["O", 0.2622, 0.4538, 0.7405], ["O", 0.3697, 0.0152, 0.9159], ["O", 0.4987, 0.7668, 0.8449], ["O", 0.7404, 0.1601, 0.7903], ["O", 0.1387, 0.8921, 0.7878], ["O", 0.8441, 0.0014, 0.85], ["O", 0.1711, 0.8624, 0.6782], ["O", 0.3087, 0.2131, 0.7898], ["Hf", 0.8444, 0.2342, 0.8776], ["O", 0.4209, 0.0403, 0.7914], ["Hf", 0.9672, 0.6473, 0.7059], ["Hf", 0.3832, 0.6031, 0.7727], ["N", 0.8088, 0.1549, 0.6727], ["O", 0.8247, 0.6453, 0.9571], ["O", 0.7725, 0.9177, 0.7865], ["O", 0.0427, 0.0695, 0.9037], ["N", 0.0262, 0.5416, 0.679], ["Hf", 0.4984, 0.3347, 0.6975], ["Al", 0.4569, 0.8781, 0.8232], ["Al", 0.3424, 0.3379, 0.9443], ["O", 0.2918, 0.6527, 0.9575], ["O", 0.552, 0.7001, 0.8984], ["O", 0.3264, 0.6776, 0.6768], ["O", 0.0188, 0.0341, 0.6775], ["N", 0.5058, 0.4995, 0.9541], ["N", 0.4533, 0.8225, 0.7826], ["Hf", 0.86, 0.5051, 0.9333], ["O", 0.8246, 0.6646, 0.6802], ["O", 0.9739, 0.2767, 0.8396], ["Hf", 0.6185, 0.2071, 0.8184], ["O", 0.5109, 0.5008, 0.6755], ["Hf", 0.2602, 0.0343, 0.8222], ["Hf", 0.5978, 0.1648, 0.9256], ["Hf", 0.6621, 0.6525, 0.9305], ["O", 0.5441, 0.2604, 0.8971], ["O", 0.3223, 0.7448, 0.8958], ["O", 0.6426, 0.4904, 0.8426], ["O", 0.3295, 0.235, 0.7306]]}, "definitions": "The barrier for holes is the channel's valence edge less the insulator's, and that for electrons is the insulator's conduction edge less the channel's. By our own rule, the glass's valence edge passes over one filled level for every 20 anions, which in oxides usually puts it 0.2 to 0.7 eV under the highest, and with nitrogen can put it further. Its conduction edge passes over up to as many empty levels that are spread over fewer than ten atoms.", "run_times": ["r²SCAN and HSE06 on the channel's crystal (4 atoms): 11 s on 16 vCPUs (Intel Xeon).", "melt, quench and vibrations of the glass with PET-MAD, 6 runs (103 atoms): 1,560 to 2,195 s each on 4 vCPUs (AMD EPYC).", "r²SCAN relaxation of the glass in the DFT code, 6 runs (103 atoms): 261 to 811 s each on 16 vCPUs (Intel Xeon).", "levels of the glass in the DFT code, once with HSE06 and twice with dielectric-dependent PBE0, 6 runs (103 atoms): 676 to 2,539 s each on 16 vCPUs (Intel Xeon).", "melt and quench of the insulator on the channel with PET-MAD, 10 runs (285 atoms): 1,154 to 3,133 s each on 16 vCPUs (AMD EPYC).", "r²SCAN relaxation of the stack in the DFT code, 10 runs (375 atoms): 382 to 754 s each on 16 vCPUs (Intel Xeon)."]}